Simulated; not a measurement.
{"formula": "RbVO2(IO3)2", "space_group": "P-1", "property": "refractive index and optical absorption", "method": {"name": "r²SCAN by independent particles, moved to HSE06's gap, without excitons, local fields, phonons or spin–orbit coupling", "program": "dft", "known_error": "In our tests on 54 crystals with direct gaps over 1.2 eV, it missed the refractive index measured below the gap by 3% on average, while Abbe numbers were about a quarter too high, and absorption near the edge was often only half the measured."}, "notes": ["If p, d or f levels of I form a band edge, spin–orbit coupling mixes them, which can brighten a weak or forbidden transition, though not one that parity forbids, and can shrink the spread between polarisations.", "The onsets share the error of HSE06's gap. In our tests on 35 oxides of early transition metals to which it gave over 4 eV, HSE06's gap was always wider than the measured one, mostly an edge of absorption, by 1.0 eV on average.", "Coordinates of k are in the reciprocal axes of the conventional cell.", "The remaining notes are on the crystal's structure and ground state.", "In a chromate or an alkali metal's vanadate, the gap in r²SCAN can be too wide, as four were by 15 to 23% in our tests."], "structure": {"cell": {"a": 5.257, "b": 8.072, "c": 9.783, "alpha": 71.81, "beta": 91.01, "gamma": 88.88}, "sites": [["Rb", "2i", 0.2375, 0.3059, 0.4163], ["V", "2i", 0.2641, 0.8658, 0.8025], ["I", "2i", 0.1781, 0.3523, 0.9413], ["I", "2i", 0.2439, 0.8685, 0.2673], ["O", "2i", 0.0131, 0.0289, 0.6595], ["O", "2i", 0.0688, 0.1745, 0.1006], ["O", "2i", 0.1279, 0.5369, 0.1133], ["O", "2i", 0.1774, 0.2353, 0.8097], ["O", "2i", 0.2782, 0.6718, 0.4137], ["O", "2i", 0.304, 0.684, 0.7661], ["O", "2i", 0.424, 0.85, 0.9509], ["O", "2i", 0.5016, 0.0103, 0.671]], "relaxed_in": "r²SCAN", "starting_structure": "a measured one from the Crystallography Open Database"}, "values": {"refractive_index_at_long_wavelengths": 1.95, "electronic_permittivity": 3.81, "refractive_index_at_589_nm": 2.01, "refractive_index_at_589_nm_by_polarisation": {"at 42° from a": 1.93, "at 46° from c": 2.04, "at 3° from b": 2.05}, "birefringence_at_long_wavelengths": 0.117, "birefringence_at_589_nm": 0.125, "abbe_number": 25, "onset_of_direct_absorption_at_1_per_μm_eV": 4.34, "onset_above_band_gap_eV": 0.09, "onset_of_direct_absorption_at_10_per_μm_eV": 4.73, "direct_absorption_at_589_nm_per_μm": 0, "efficiency_of_an_ideal_solar_cell_0.5_μm_thick_by_direct_absorption_percent": 0.0}, "ground_state": {"method": "r²SCAN", "program": "dft", "energy_above_hull_meV_per_atom": 0, "magnetic_order": "none"}, "notes_on_the_results": {"notes": ["Every transition is moved up by 1.16 eV, which makes the least direct gap 4.28 eV, as in HSE06. The band gap in HSE06 is 4.25 eV, and without phonons nothing is absorbed between the two.", "The transition across r²SCAN's least direct gap, at the zone-boundary point k = (0, 0.5, 0.5), is forbidden or nearly so: its Kane energy 2|p|²/m is under 0.01 eV. The first transition at that point whose mean Kane energy is 1 eV or more lies 1.98 eV higher.", "Some polarisation reaches 1 per μm at 4.32 eV, and at 4.60 eV all of them do, a spread of 0.28 eV. The first polarisation lies at 51° from b and the last at 31° from b, 81° apart.", "Up to 11 eV, the mean ε₂, smoothed, has peaks of 5.2 at 6.3 eV and 4.9 at 7.7 eV."]}, "run_times": {"this_property": ["HSE06 single point with band energies (24 atoms, 18 k-points, bands at 8 k-points): 46 s on 16 vCPUs (AMD EPYC).", "r²SCAN single point with independent-particle optics, 2 runs (24 atoms, 54 k-points): 21 s (1 k-point for the optics, 50 empty bands) and 4.6 min (91 empty bands) on 16 vCPUs (AMD EPYC).", "Together these used 91 vCPU-minutes."]}}